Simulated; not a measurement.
{"film": "amorphous In–Ga–Zn oxide (In:Ga:Zn = 4:2:3)", "defect": "an oxygen vacancy", "method": "Plane-wave PAW DFT in VASP 6.6.1, with the potentials In_d, Ga_d_GW, Zn, O and H, at 450 eV, in a periodic amorphous cell of about 72 metal atoms, made self-consistent at the one k-point (¼, ¼, ¼). Each run begins with a rough one in PBEsol, which in a charged cell gives a BRMIX warning, as it starts from neutral atoms. Every run is a single point at a structure that r²SCAN relaxed in our DFT code, in a cell that a learned potential had quenched. A defect's structure is a minimum from a search about one site. It needn't be the lowest there, nor its charge the stable one. The cell has one defect for about 100 O, and a uniform background cancels any charge. Its O are matched to the perfect film's by the least movement, which also names any vacant site, and a distance from the defect is from the nearest of that site and its H. r²SCAN and LAK are meta-GGAs, and HSE06 is a screened hybrid. A shift is a core electron's binding energy, as XPS sees it, less its element's mean in the perfect cell. An initial-state shift has no hole, and is that of the depth of r²SCAN's 1s level, for the metals too. A shift with the hole comes from the cost in total energy of taking an electron from one atom's O 1s, In 3d, Ga 2p or Zn 2p shell and out of the cell, while the valence electrons relax, without spin, and the atoms and the other core electrons are held. That cost less the 1s level's depth is set against its mean over eight O, or two atoms of that metal, drawn at random from the perfect cell, and the difference is added to the initial-state shift. A defect's cell is aligned with the perfect one on the levels of the half of the atoms that lie furthest from the defect. The atoms described are any hydroxyl's O, the nearest metal to any H on metal and, where electrons are trapped, the nearby metal or pair of metals whose spheres gain most s electrons in r²SCAN. Beside an H, those must also match the metals that hold the electrons in our DFT code. If that leaves no O or no metal, the most changed one is added, which is that within 4 Å whose 1s level the defect moves most, up or down. In, Ga and Zn count as bonded to O within 2.65, 2.35 and 2.5 Å, and to H within 2.45, 2.2 and 2.25, and H to O within 1.3.", "film's_making": "The film is modelled by 6 cubic, periodic and stoichiometric cells of 168 atoms, with no surface and no hydrogen of their own. A learned potential cooled each from a melt, at 10 K/ps from 1,900 to 700 K, at no pressure. 2 more of this film's cells were dropped for beginning to crystallise. r²SCAN relaxed the cells to zero pressure, though a cube keeps a shear stress of about 1 GPa, and aged them: it put a vacancy (neutral, and +2) or a proton at each O, or a hydride beside each metal atom, relaxed, undid that and relaxed again, and kept any form that was over 0.04 eV lower with no O–O or metal–metal bond. A wider search can still find lower ones. A sputtered or ALD film isn't made so, and its structure may differ.", "known_errors": "An initial-state shift can have the wrong sign beside a defect: in our first 450 or so defects, r²SCAN's hole added 0.4 to 1.0 eV at a hydroxyl, and took 0.3 to 1.0 eV from a metal with trapped electrons, 0.2 ± 0.1 from a hydride's metal and 0.1 ± 0.2 from an O beside a vacancy. Beside a charged defect that was alone, with no free carriers, the shifts would be roughly 0.2 eV higher for each positive charge and lower for each negative one, which can be 100% of them, and that isn't added. The few drawn atoms leave the zero of the shifts with a hole unsure by about 0.04 eV, or 8% of a shift of 0.5 eV. In five defects' cells, a cutoff of 600 eV or four k-points moved r²SCAN's shifts by at most 0.01 eV, or 2% of their mean size. Between gases, such shifts were within about 5% of those of PySCF with all electrons, though each metal had only two or three gases. No larger cell was tried, and no second code has repeated a film.", "lab_check": "Against hydroxyls' measured O 1s shifts in eight crystalline hydroxides and oxyhydroxides, r²SCAN's were 14% (0.16 eV) off on average, mostly too small, which passes our bar of 25%. LAK's and HSE06's were 12% off. In amorphous InGaZnO₄, ZnGa₂O₄ and ZnAl₂O₄, seven separations of O 1s from a metal's line, less the same in that metal's own oxide, were 92% (0.23 eV) off in r²SCAN, which misses that bar, though the sources themselves scatter by 0.1 to 0.3 eV. The shifts of metal–metal bonds in GaSe and InSe had the right sign and were 33% too small, but are too few for a test. No shift at a vacancy or a hydride was checked.", "series": "XPS shifts: oxygen vacancies in amorphous In–Ga–Zn oxide (In:Ga:Zn = 4:2:3)", "cell": {"name": "cell 3, site 123", "atoms_with_no_defect": "In32 Ga16 Zn24 O96", "side_Å": 13.0, "film's_density_g/cm³": 6.04}, "charge": "0", "metals_about_the_vacant_site_in_the_perfect_film": "In2Zn2", "atoms_within_4_Å_of_the_defect_or_described_below,_by_their_numbers_in_this_cell,_xyz_in_Å": "the vacant site: 0.00 0.00 0.00; In 1: 0.73 1.92 -0.11; Zn 63: 1.71 -1.13 0.63; O 101: 2.06 0.67 0.91; O 86: -1.43 1.99 0.26; O 128: 0.21 1.49 -2.11; Zn 49: -2.56 0.36 0.27; O 118: -2.34 -1.00 -1.22; O 74: 2.34 -1.27 -1.27; O 109: 0.15 -2.90 -0.94; In 22: -1.33 0.07 -2.96; O 72: 0.20 0.12 3.37; In 27: 2.23 0.53 -2.58; O 104: 1.50 -2.71 1.56; O 90: -2.83 -0.30 2.05; Zn 56: -1.72 -2.88 -1.23; O 127: 0.60 -0.74 -3.55; O 149: 2.86 2.03 -1.18; O 82: 0.55 3.49 1.20; Zn 71: -2.31 -2.10 2.13; In 29: 1.11 -2.60 -2.71", "about_this_form": ["In r²SCAN this form's highest filled level lies over the conduction edge or within 0.3 eV of it, so in a larger cell the band may take its electrons.", "The film doesn't go back once this defect is undone, so its changes include a lasting rearrangement."], "atoms": [{"line": "O 1s of atom 118", "is": "the most changed O within 4 Å", "neighbours_(and_how_many_O_each_metal_has)": "Zn at 1.98 Å (4 O), Zn at 2.03 Å (4 O), In at 2.15 Å (5 O), In at 2.28 Å (4 O)", "from_the_defect_Å": 2.82, "in_the_perfect_film": "Zn at 1.89 Å (4 O), In at 2.04 Å (5 O), In at 2.05 Å (5 O)", "moved_from_there_Å": 0.45, "initial-state_shift_in_r²SCAN_eV": 0.45, "of_which_the_change_from_the_perfect_film_eV": 0.89, "shift_with_the_hole_eV": {"r²SCAN": -0.16, "LAK": -0.21, "HSE06": -0.22}}, {"line": "In 3d of atom 22", "is": "a metal with a share of the trapped electrons", "neighbours": "O at 2.17, 2.25, 2.28 and 2.53 Å; nearest metal In at 3.10 Å", "from_the_defect_Å": 3.25, "in_the_perfect_film": "O at 2.04, 2.09, 2.14, 2.19 and 2.20 Å; nearest metal In at 3.21 Å", "moved_from_there_Å": 1.17, "s_electrons_gained_in_r²SCAN": 0.22, "initial-state_shift_in_r²SCAN_eV": 0.64, "of_which_the_change_from_the_perfect_film_eV": 0.68, "shift_with_the_hole_eV": {"r²SCAN": -0.28, "LAK": -0.27, "HSE06": -0.36}}], "other_atoms_within_4_Å": {"columns": "the atom (and its neighbours), its distance from the defect in Å, its initial-state shift in r²SCAN, and the change in that from the perfect film, in eV", "rows": ["In 1 (5 O, was 6 O) 2.06 0.26 0.16", "Zn 63 (3 O, was 4 O) 2.14 0.57 1.00", "O 101 (In2Zn, was In2Zn2) 2.35 -0.23 0.35", "O 86 (In2GaZn) 2.47 0.09 0.31", "O 128 (In4) 2.59 0.32 0.42", "Zn 49 (4 O) 2.60 0.33 0.39", "O 74 (In2GaZn) 2.95 0.38 0.30", "O 109 (In2Zn) 3.05 -0.12 0.25", "O 72 (GaZn, was GaZn2) 3.37 -1.09 -0.70", "In 27 (6 O, was 7 O) 3.45 0.56 -0.14", "O 104 (InGaZn) 3.47 0.02 0.31", "O 90 (InZn2) 3.51 -0.48 -0.03", "Zn 56 (4 O) 3.58 0.34 0.51", "O 127 (In4) 3.67 0.28 -0.14", "O 149 (In3Ga) 3.70 0.27 0.08", "O 82 (InGaZn) 3.73 -0.09 0.40", "Zn 71 (3 O) 3.78 0.43 -0.10", "In 29 (5 O) 3.92 0.04 0.14"]}, "initial-state_shifts_in_r²SCAN_of_the_cell's_95_O": {"mean_change_from_the_perfect_film_of_the_12_within_4_Å_eV": 0.2, "greatest_eV": {"here": 0.78, "at_the_same_sites_in_the_perfect_film": 1.06}, "number_over_+0.8_eV": {"here": 0, "at_the_same_sites_in_the_perfect_film": 2}}, "mean_seconds_for_one_hole_on_16_vCPUs,_with_the_last_two_starting_from_r²SCAN's_orbitals": {"the start in PBEsol": 266, "r²SCAN": 464, "LAK": 666, "HSE06": 3240}, "run_times": ["r²SCAN ground state, with core levels and field gradients, in VASP, 2 runs (167 to 168 atoms): 706 to 765 s each on 16 vCPUs (AMD EPYC).", "single points with a core hole in r²SCAN, then LAK, then HSE06, in VASP, 2 runs (167 atoms): 3,940 to 5,332 s each on 16 vCPUs (AMD EPYC, Intel Xeon).", "LAK ground state, with core levels and field gradients, in VASP (167 atoms): 963 s on 16 vCPUs (AMD EPYC).", "HSE06 ground state, with core levels and field gradients, in VASP (167 atoms): 4,216 s on 16 vCPUs (AMD EPYC)."]}